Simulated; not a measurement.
{"formula": "RbB6", "space_group": "Pm-3m", "property": "electric field gradients and quadrupole couplings", "method": {"name": "r²SCAN", "program": "dft", "known_error": "In our tests on 74 crystals, 83 quadrupole couplings of various elements lay typically 10% from the measured ones, and within 25% four times in five, though small ones can be far off."}, "notes": ["The gradients are for atoms at rest. Vzz is the tensor's principal value of largest size. A coupling is the size of eQVzz/h, for the isotope's tabulated quadrupole moment Q (Stone, IAEA, INDC(NDS)-0833, 2021)."], "values": {"sites": {"Rb": {"Vzz_1e21_V_per_m2": 0.0}, "B": {"Vzz_1e21_V_per_m2": -1.65, "asymmetry": 0.0, "Vzz_axis": "along ⟨100⟩ (towards a neighbouring B)", "isotope": "11B", "quadrupole_coupling_size_MHz": 1.62, "highest_NQR_line_MHz": 0.81}}}, "structure": {"cell": {"a": 4.262}, "sites": [["Rb", "1a", 0, 0, 0], ["B", "6f", 0.2002, 0.5, 0.5]], "relaxed_in": "r²SCAN", "starting_structure": "a calculated one, made by putting other elements into a structure from the Materials Project or the Crystallography Open Database and relaxing it with the learned potential PET-OMat"}, "ground_state": {"method": "r²SCAN", "program": "dft", "energy_above_hull_meV_per_atom": 0, "magnetic_order": "none"}, "notes_on_the_results": {"notes": ["Among the atoms of B, Vzz lies along 3 different directions.", "By Löwdin's projections, B's p orbital along the axis of Vzz holds 0.95 electrons, and the two across it 0.73 each on average. These counts move charge from anions to cations, so they compare only between sites with like neighbours, and to about 0.03 electron. In our tests such counts followed large changes of a gradient, but not always those of about 10%."]}, "run_times": {"this_property": ["r²SCAN single point with electric field gradients, 2 runs (7 atoms): 6 s (2,916 k-points) and 8 s (5,324 k-points) on 4 vCPUs (Intel Xeon).", "r²SCAN single point (7 atoms, 1,024 k-points): 4 s on 4 vCPUs (Intel Xeon).", "Together these used 72 vCPU-seconds."]}}